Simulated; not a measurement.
{"formula": "Li3Cu2O4", "space_group": "C2/m", "property": "vacancy", "of": {"defect": "Cu vacancy", "charge": 0}, "method": {"name": "r²SCAN supercell, relaxed in a fixed cell", "program": "dft", "known_error": "In 25 pure metals the vacancy's energy was 0.3 eV from the measured one on average and up to 1.1 eV off; no alloy or metallic compound was checked, and of magnetic compounds only two oxides, whose O vacancies were 0.3 and 0.9 eV too high."}, "notes": ["The remaining notes are on the crystal's structure and ground state.", "Without a U, r²SCAN can turn an insulating oxide or halide with moments into a metal.", "r²SCAN can give a metal moments that are too large, or that the real one lacks, and can choose the wrong order."], "caution": "The crystal's structure or ground state is in some doubt; see the notes after the results.", "values": {"formation_energy_with_its_atom_put_in_its_element_eV": null, "element_as": null, "change_of_net_moment_muB": null}, "structure": {"cell": {"a": 9.961, "b": 2.754, "c": 7.176, "beta": 117.81}, "sites": [["Li", "2a", 0, 0, 0], ["Li", "4i", 0.3587, 0, 0.629], ["Cu", "4i", 0.155, 0, 0.7663], ["O", "4i", 0.2588, 0, 0.322], ["O", "4i", 0.4382, 0, 0.1578]], "relaxed_in": "r²SCAN", "starting_structure": "a measured one from the Crystallography Open Database"}, "ground_state": {"method": "r²SCAN", "program": "dft", "energy_above_hull_meV_per_atom": 8, "magnetic_order": "ferromagnetic", "kind_of_order_is_decided_in_this_method": false}, "notes_on_the_results": {"notes": ["Its energy isn't settled. The crystal itself has a lower form, into which the defect lets it relax. With the atom put back, the supercell of 90 atoms relaxes to 2 meV per atom under the crystal, or 0.21 eV in all. There Li has moved furthest, by 0.36 Å, and to within 0.1 Å the space group is Cm. In a metal, so small a gain may come from the sampling of k-points. In a supercell of 90 atoms that repeats every 9.5 Å, the calculation gave 1.85 eV for the vacancy, against fcc Cu (space group Fm-3m). The vacancy is set against the supercell relaxed without it, which lies 0.21 eV under the undistorted crystal. The cell's net moment changed by −3.00 μB. A lone vacancy's energy in this crystal may be very different, so nothing here counts as a value. A learned potential (PET-OMat) gave DFT its first guess.", "The remaining notes are on the crystal's structure and ground state.", "Learned potentials relaxed some other structures of this formula and put them higher, and DFT didn't calculate them, so one may still be lower.", "The magnetic order is undecided, since the lowest states are too close to rank with confidence."]}, "run_times": {"this_property": ["The learned potential PET-OMat, relaxations of a supercell with a vacancy (89 atoms, 1 defect position): 89 s on 16 vCPUs (AMD EPYC).", "r²SCAN relaxation in a fixed cell, 3 runs (18 k-points, spin-polarised): from 2.5 min (89 atoms, 7 steps) to 5.8 min (89 atoms, 18 steps) on 16 vCPUs (Intel Xeon), summing to 11 min.", "r²SCAN single point, 5 runs (spin-polarised): from 33 s (9 atoms, 1,800 k-points) to 8.2 min (89 atoms, 180 k-points) on 16 vCPUs (Intel Xeon), summing to 20 min.", "r²SCAN single point (9 atoms, 180 k-points, spin-polarised): 33 s on 4 vCPUs (Intel Xeon).", "Together these used 8.7 vCPU-hours.", "Its runs, timed or not, include those on the perfect crystal, but not any shared ones behind its element's energy."]}}